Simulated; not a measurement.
{"formula": "MnFe2O4", "space_group": "Fd-3m", "property": "relaxed structure and ground state", "method": {"name": "vdW-DF3-opt2", "program": "VASP 6.6.1", "in_general": "The crystal is relaxed with density functional theory in VASP, a plane-wave PAW code, using vdW-DF3-opt2, a nonlocal van der Waals functional, with spin. DFT starts from a learned potential's guess (PET-MAD or PET-OMat) where that lies near the starting structure, and from the starting structure too where the guess goes far. A few collinear magnetic orders are tried wherever a moment survives, and the relaxation keeps the starting symmetry unless such an order lowers it. All this is at 0 K, for perfectly ordered crystals, without zero-point energy, spin–orbit coupling or a Hubbard U. VASP gives the energies, forces and stresses, and our own optimiser moves the atoms and the cell, with the stress corrected for the finite cutoff.", "caveats": ["This functional's exchange is a GGA's, which makes a magnetic insulator's gap far too narrow, or closes it. In our test rev-vdW-DF2 gave NiCl₂ 1.0 eV, where HSE06 gave 4.2.", "The ground state's runs didn't search the filling of the open d or f shell, so a state of lower energy, perhaps with a gap, may have been missed.", "It is calculated as a normal spinel, with all the Mn on the tetrahedral sites. Real samples are partly inverted."]}, "notes": ["This functional's exchange is a GGA's, which makes a magnetic insulator's gap far too narrow, or closes it. In our test rev-vdW-DF2 gave NiCl₂ 1.0 eV, where HSE06 gave 4.2."], "values": {"volume_Å3_per_atom": 10.47, "density_g_per_cm3": 5.23, "formation_energy_eV_per_atom": -1.495, "band_gap_eV": 0.0, "magnetic_order": "ferrimagnetic", "net_spin_moment_μB_per_formula_unit": 5.0, "largest_atomic_spin_moment_μB": 3.55}, "structure": {"origin_choice": 2, "cell": {"a": 8.369}, "sites": [["Mn", "8a", 0.125, 0.125, 0.125], ["Fe", "16d", 0.5, 0.5, 0.5], ["O", "32e", 0.2547, 0.2547, 0.2547]], "relaxed_in": "vdW-DF3-opt2", "starting_structure": "a measured one from the Crystallography Open Database", "before_relaxation": {"space_group": "Fd-3m", "origin_choice": 2, "cell": {"a": 8.498}, "sites": [["Mn", "8a", 0.125, 0.125, 0.125], ["Fe", "16d", 0.5, 0.5, 0.5], ["O", "32e", 0.2639, 0.2639, 0.2639]]}}, "measured": ["The calculation began from the structure of COD 1528316 (Antic et al., The Journal of Physical Chemistry B, 2004)."], "notes_on_the_results": {"notes": ["Relaxed MnFe₂O₄: space group Fd-3m, 14 atoms in the primitive cell, 10.47 Å³ per atom, 5.23 g/cm³", "Neighbours: Mn has 4 O at 1.88 Å [MnO₄ tetrahedron]. Fe has 6 O at 2.05 Å [FeO₆ octahedron]. O has 1 Mn at 1.88 Å and 3 Fe at 2.05 Å. The shortest Fe–Fe distance is 2.96 Å, Mn–Fe 3.47 Å and Mn–Mn 3.62 Å.", "Formation energy: −1.495 eV per atom, from antiferromagnetic fcc Mn (space group Fm-3m, not its usual form), ferromagnetic bcc Fe (space group Im-3m) and O₂ molecules.", "Magnetism: ferrimagnetic, with a net moment of 5.00 μB per formula unit (μ₀M = 0.795 T). Spins are parallel out to 2.96 Å, and opposed in all of the Fe–Mn pairs at 3.47 Å and in none of the Mn–Mn pairs at 3.62 Å. The moments within atomic spheres, whose radii are about 0.4 of each atom's shortest bond and so grow with it, are Mn −2.93, Fe 3.55, O 0.21 μB.", "This is the lowest state found from 31 collinear starts. On one structure close to the final one, rougher runs with fewer k-points give the states these energies in meV per Mn or Fe atom, by the share of pairs that are opposed: this order (none of Fe–Fe at 2.96 Å, all of Fe–Mn at 3.47 Å and none of Mn–Mn at 3.62 Å), −337; 2/3 of Fe–Fe at 2.96 Å, half of Fe–Mn at 3.47 Å and half of Mn–Mn at 3.62 Å, −154; 2/3 of Fe–Fe at 2.96 Å, half of Fe–Mn at 3.47 Å and all of Mn–Mn at 3.62 Å, −148; parallel, 0. With each relaxed and with the full k-points, this state lies 109 meV per Mn or Fe atom below the state whose large Mn spins are parallel. The list leaves out further states, from −142 up.", "The Mn ions lie on a symmetry axis with their d level partly filled. Uniform strains that split it led to no clearly lower state, but no run started from a Jahn–Teller distortion that alternates from ion to ion. So vdW-DF3-opt2 could have missed a gap that needs such a distortion, or an order of the orbitals or charges.", "Band gap (vdW-DF3-opt2): none, as the valence and conduction bands overlap, by at least 0.12 eV. The density of states at the Fermi level, averaged over about 0.1 eV, is 0.27 per eV per atom. Its spin polarisation is 100%, in favour of the minority spin. It is a half-metal: the majority spin has a gap of 2.04 eV, with the Fermi level 0.17 eV above the gap's lower edge."]}, "run_times": {"this_calculation": ["VASP, vdW-DF3-opt2 single point, 36 runs (14 atoms): from 36 s (5×5×5 k-mesh, light settings) to 52 min (5×5×5 k-mesh, spin-polarised, light settings) on 16 vCPUs, summing to 2.2 h.", "VASP, vdW-DF3-opt2 single point, 3 runs (28 atoms, 64 k-points, spin-polarised, light settings): 6.8 to 7.5 min each on 32 vCPUs (AMD EPYC), summing to 21 min.", "The learned potential PET-OMat, finite-difference Hessian to precondition DFT's relaxation, 14 runs (14 atoms): 7 to 13 s each on 4 vCPUs, summing to 2.4 min.", "VASP, vdW-DF3-opt2 relaxation, 14 runs (14 atoms, spin-polarised): from 10 min (5×5×5 k-mesh, 4 steps) to 4.8 h (5×5×5 k-mesh, 16 steps) on 16 vCPUs, summing to 11 h.", "VASP, vdW-DF3-opt2 single point with band energies (14 atoms, 7×7×7 k-mesh, bands at 239 k-points, spin-polarised): 28 min on 16 vCPUs (Intel Xeon).", "Together these used 223 vCPU-hours."]}}